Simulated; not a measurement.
{"formula": "W2SeS3", "space_group": "Pm", "property": "large polarons", "method": {"name": "r²SCAN+rVV10, by Fröhlich's model and Feynman's solution of it, from the band masses, the Born charges and the vibrations at Γ, with the response to a field in r²SCAN", "program": "dft", "known_error": "In our tests on six simple semiconductors and halides, the electrons' coupling lay within 20% of the value that follows from measurements in five (listed by Devreese, arXiv:cond-mat/0004497) and was half of it in CuCl (whose measured phonon we took from memory), and holes, edges of d or f bands and compounds of Pb, Bi or Po weren't tested."}, "notes": ["Spin–orbit coupling is left out. Where the edge is made of the p, d or f levels of W or Se, it can change a mass severalfold, and the other values change with the mass.", "Masses are in electron masses, at the polar phonons' energy from each band edge, and α is the Fröhlich coupling. The model leaves out short-range forces, which can trap a carrier whatever its α.", "Here k is in the reciprocal vectors of the cell that is given.", "The remaining notes are on the crystal's structure and ground state.", "The gap in r²SCAN+rVV10 is typically 20 to 30% too narrow, by our tests.", "With spin–orbit coupling a gap in r²SCAN+rVV10 is usually too narrow, so it needn't be nearer the real one than the gap without."], "caution": "Some of these results are doubtful; see the notes after them.", "structure": {"cell": {"a": 5.544, "b": 3.204, "c": 7.343, "beta": 120.31}, "sites": [["W", "1a", 0, 0, 0], ["W", "1b", 0.4943, 0.5, 0.9994], ["Se", "1a", 0.8442, 0, 0.2696], ["S", "1a", 0.5032, 0, 0.758], ["S", "1b", -0.0016, 0.5, 0.7539], ["S", "1b", 0.3274, 0.5, 0.2443]], "relaxed_in": "r²SCAN+rVV10", "starting_structure": "a calculated one from the Open Quantum Materials Database"}, "values": {"electron_frohlich_coupling": null, "electron_polaron_binding_meV": null, "electron_polaron_mass_m_e": null, "hole_frohlich_coupling": 0.008, "hole_polaron_binding_meV": 0.27, "hole_polaron_mass_m_e": 0.71, "mean_longitudinal_polar_phonon_meV": 33}, "ground_state": {"method": "r²SCAN+rVV10", "program": "dft", "energy_above_hull_meV_per_atom": 3, "magnetic_order": "none"}, "notes_on_the_results": {"notes": ["ε∞ is 10.97 and ε₀ is 11.0, and 1/ε∞ − 1/ε₀, as a mean over directions, is 0.000470. The longitudinal polar modes that screen most lie between 26 and 46 meV.", "Electrons, at a point near k = (0, 0.36, 0): the conductivity mass is 0.56, and α uses ⟨√m⟩² = 0.56. Summed over the polar modes, α is 0.01, and with a mean phonon of 33 meV the length √(ħ/2mω) is 14.4 Å. The polaron is bound by 0.24 meV, and its mass is 0.56. None of these numbers for the electrons counts as a value, since in r²SCAN+rVV10 another valley at a point near k = (0.53, 0.18, −0.36), or a flat stretch of the band, lies within 0.05 eV of their edge, and the model leaves that out.", "Holes, at the zone-boundary point k = (0, 0, 0.5): the conductivity mass is 0.71, and α uses ⟨√m⟩² = 0.71. Summed over the polar modes, α is 0.01, and with a mean phonon of 33 meV the length √(ħ/2mω) is 12.8 Å. The polaron is bound by 0.27 meV, and its mass is 0.71.", "With so narrow a calculated gap, ε∞ and a light band's mass can be far off, and the polarons' values with them.", "The remaining notes are on the crystal's structure and ground state.", "The crystal's relaxation moved far from the starting structure."]}, "run_times": {"this_property": ["r²SCAN+rVV10 finite-difference Γ-point phonons with their ground state (6 atoms, 140 k-points): 40 s on 16 vCPUs (AMD EPYC).", "r²SCAN DFPT permittivity and Born charges with their ground state (6 atoms, 140 k-points, further k-points of its own for the field's response): 21 s on 16 vCPUs (AMD EPYC).", "r²SCAN+rVV10 single point with band energies, 4 runs (6 atoms, 72 k-points): from 5 s (bands at 15 k-points) to 13 s (bands at 196 k-points) on 4 vCPUs (AMD EPYC), summing to 36 s.", "Together these used 19 vCPU-minutes."]}}